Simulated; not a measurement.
{"step": "HCHO* → CH2* + O*", "covered_by": "CH2CHCH2*, 3 in the cell, or 3.0 a nm²", "face": "Rh(111)", "about": "Part of a network of reactions for the thermal atomic layer deposition of Rh on itself. The slab was cut from the crystal at rev-vdW-DF2's lattice (a = 3.811 Å), and is 6.6 Å thick, with its lowest 50% of atoms held. In rev-vdW-DF2's tests of this slab with Cl, CO and an adatom, a finer k-mesh than the energies' moved an energy of adsorption by up to 0.01 eV (0.6%), a wider cell (where the site was the same) by 0.04 eV (2.1%), and more held layers by 0.06 eV (3.0%), where the percentages are of those energies' mean size. The clean slab has no moment in rev-vdW-DF2, but r²SCAN+rVV10 has a magnetic state that is 3 meV an atom lower, which isn't used.", "method": "Plane-wave PAW DFT in our DFT code. rev-vdW-DF2 made the structures and vibrations, from starts that learned potentials proposed, and r²SCAN+rVV10, optB88-vdW and RPBE are single points on those structures. optB88-vdW is close kin to rev-vdW-DF2, so their agreement shows little. RPBE has no dispersion, so it binds large fragments too weakly, to the slab and to each other. A star marks what is adsorbed. Energies are electronic, with no zero-point energy unless they say so. PET-MAD ran with D3 dispersion. The slab is Rh64, with its lowest 32 atoms held, in a cell of 1.01 nm² by 22.5 Å, with a dipole correction. Its k-mesh is 2×2 shifted for structures and 3×3 shifted for energies, which are extrapolated from a Gaussian smearing of 0.2 eV. Each energy had a search for lower electronic states. rev-vdW-DF2's also tested for a magnet, and the other methods have spin only where it found one. In a bond or a structure the slab's atoms are marked (s) and the layer's (l), and z is from the slab's highest atom under the layer alone. Atoms count as bonded within 1.22 times the sum of their covalent radii plus 0.1 Å, and hollows of different stacking aren't told apart. Wavenumbers are with the slab held still, so by the reduced mass the stretch of a bond to one of its atoms is too low, by up to about half where that atom is much the lighter. The layer is held still too, so the stretch of a heavy atom's bond to one of its light atoms can be several times too low. The layer's copies are spectators, and whatever the equation names is added to them. Every structure has that same count, which stay whole on the slab but are arranged anew, and its energy is taken against the layer alone, as its own search arranged it, which needn't be the lowest way. What is added can squeeze the spectators into the rest of a small cell, which can cost more than on a wide face at this coverage. Only a metal atom that is added, bare or in a complex, may bond to spectators, and not if one of its ligands is their like. Any other bond to one counts as another species, and so as another step. Whether such a layer would form, or last at a process's temperature, isn't tested here. Each reactant and product is at its lowest found, in a cell of its own with the whole layer.", "the_layer_alone_in_rev-vdW-DF2": {"copies_by_their_bonds": {"C to 1 Rh (×3)": 3}}, "search": "The learned potential PET-MAD began 18 scans and 40 guesses with the bonds half made, tried tops in 64 further arrangements of the spectators, and refined the lowest. DFT tried 3 of its lowest paths, and a lower one may exist. Moves between sites, of the spectators too, are taken to be faster than the step.", "known_errors": ["Against 15 barriers of small molecules on Ru, Rh, Ir and NiAl, derived from measurements (three are those of functionals that match molecular beams, one of them RPBE), the mean absolute error was 0.41 eV (46% of the mean size) in rev-vdW-DF2, 0.50 (55%) in r²SCAN+rVV10, 0.35 (39%) in optB88-vdW and 0.16 (18%) in RPBE. On average rev-vdW-DF2 put the 7 from the gas 0.56 eV (77%) too low, the 5 splittings on the surface 0.29 eV (31%) too low and the 3 recombinations 0.28 eV (22%) too high. In rev-vdW-DF2, 29 differences between them of over 0.2 eV (0.87 on average) were 58% off, and 86% had the right sign. So rev-vdW-DF2 missed our pass mark (0.2 eV and 25%, with differences under 50% off and 85% right in sign). RPBE met it. Trends between faces are barely tested. No measured case had a halogen, a precursor or a large ligand, or was on Mo or a silicide.", "That check is of clean faces. Among spectators only two values were checked, water's binding among O on Ru and CO's barrier to burning among O on Rh (with 0.44 of a layer, against the measured 0.5), and the mean absolute error was 0.18 eV (20% of the mean size) in rev-vdW-DF2, 0.33 (37%) in r²SCAN+rVV10, 0.18 (21%) in optB88-vdW and 0.27 (30%) in RPBE. These are too few for a pass.", "A lower arrangement may exist. A fragment that is no step's reactant has seldom had such a start.", "Of 161 random states and tops on covered faces, a search twice as long from another seed found one lower by over 0.1 eV for 29 (18%), by 1.12 eV at most, and only a higher one for 25. It found one for 1 of the 2 that had none.", "In 14 random cases with no spin in the narrower cells, VASP's r²SCAN+rVV10 gave the saddles' heights over their two ends within 0.008 eV of this program's on average (1.0% of their mean size), and 0.04 eV at worst."], "outcome": "The top is a saddle that was converged on DFT's forces, with a negative curvature along its mode. DFT relaxations from its two sides gave the structures before and after it. Those could stop at 0.05 eV/Å, so either may be a shelf and no true minimum.", "top_above_the_reactants_eV": {"covered": {"rev-vdW-DF2": 1.11, "r²SCAN+rVV10": 1.16, "optB88-vdW": 1.09, "RPBE": 1.16, "range": "0.07 eV, 6% of their mean size (0.07 eV without RPBE)"}, "clean": {"rev-vdW-DF2": 1.1, "r²SCAN+rVV10": 1.14, "optB88-vdW": 1.08, "RPBE": 1.13}}, "top_above_the_free_molecule_eV": {"covered": {"rev-vdW-DF2": 0.0, "r²SCAN+rVV10": -0.24, "optB88-vdW": -0.01, "RPBE": 1.13, "range": "1.37 eV, 397% of their mean size (0.24 eV without RPBE)", "signs": "differ, but only by RPBE's"}, "clean": {"rev-vdW-DF2": -0.03, "r²SCAN+rVV10": -0.25, "optB88-vdW": -0.03, "RPBE": 0.78}}, "top_above_the_products_eV": {"covered": {"rev-vdW-DF2": 1.32, "r²SCAN+rVV10": 1.47, "optB88-vdW": 1.18, "RPBE": 1.17, "range": "0.30 eV, 23% of their mean size (0.29 eV without RPBE)"}, "clean": {"rev-vdW-DF2": 1.43, "r²SCAN+rVV10": 1.58, "optB88-vdW": 1.32, "RPBE": 1.35}}, "reaction_energy_eV": {"covered": {"rev-vdW-DF2": -0.21, "r²SCAN+rVV10": -0.31, "optB88-vdW": -0.09, "RPBE": 0.0, "range": "0.31 eV, 203% of their mean size (0.22 eV without RPBE)", "signs": "too near zero to tell"}, "clean": {"rev-vdW-DF2": -0.33, "r²SCAN+rVV10": -0.43, "optB88-vdW": -0.24, "RPBE": -0.23}}, "rise_of_the_top_from_the_clean_face_eV": {"rev-vdW-DF2": 0.03, "r²SCAN+rVV10": 0.02, "optB88-vdW": 0.02, "RPBE": 0.35, "range": "0.33 eV, 314% of their mean size (0.01 eV without RPBE)", "signs": "too near zero to tell"}, "rates": {"about": "By transition-state theory, at kT/h over the highest in free energy of the top and the two sides, with no tunnelling, diffusion or count of equivalent paths. Where two fragments meet, a constant is per site, and is to be multiplied by both coverages. The adsorbate's atoms vibrate harmonically on a rigid slab, with imaginary modes and those under 50 cm⁻¹ raised to that, which understates the entropy of what is loosely bound. They leave out the layer's own vibrations and the entropy of its arrangements.", "°C": [200, 300, 400], "forward": {"rev-vdW-DF2_zero_point_change_to_the_top_eV": -0.08, "rev-vdW-DF2_prefactor_over_the_top_at_300_°C_per_s": "1.1e+13", "log10_rate_constant_per_s": {"rev-vdW-DF2": [1.9, 3.9, 5.4], "r²SCAN+rVV10": [1.5, 3.5, 5.0], "optB88-vdW": [2.2, 4.1, 5.5], "RPBE": [1.4, 3.5, 5.0], "range": [0.8, 0.6, 0.5], "range_without_RPBE": [0.7, 0.6, 0.5]}}, "backward": {"rev-vdW-DF2_zero_point_change_to_the_top_eV": 0.05, "rev-vdW-DF2_prefactor_over_the_top_at_300_°C_per_s": "1.3e+13", "log10_rate_constant_per_s": {"rev-vdW-DF2": [-1.5, 1.1, 2.9], "r²SCAN+rVV10": [-3.1, -0.2, 1.8], "optB88-vdW": [0.0, 2.3, 3.9], "RPBE": [0.1, 2.4, 4.0], "range": [3.2, 2.6, 2.2], "range_without_RPBE": [3.1, 2.5, 2.1]}}, "from_the_gas": {"about": "Of an ideal gas that is trapped at every collision, and then either leaves or takes this step, on 15 sites a nm². It assumes a free way to where the path begins, which may be a ready hole in the layer, so the real chance may be orders of magnitude lower.", "collisions_per_site_and_s_at_10_Pa": [15000.0, 13000.0, 12000.0], "log10_chance_per_collision_if_the_way_in_is_free": {"rev-vdW-DF2": [-4.1, -4.0, -3.9], "r²SCAN+rVV10": [-1.7, -2.0, -2.2], "optB88-vdW": [-4.0, -4.0, -3.9], "RPBE": [-16.2, -14.0, -12.4], "range": [14.5, 12.0, 10.2], "range_without_RPBE": [2.4, 2.0, 1.7]}}}, "in_rev-vdW-DF2": {"apart": {"HCHO*": "C to 1 Rh; O to 2 Rh", "CH2*": "C to 3 Rh; H to 1 Rh", "O*": "O to 3 Rh"}, "along_the_path": {"before": {"eV_against_the_top_on_the_structures_mesh": -1.11, "parting_C1–O4_Å": 1.4, "bonded": "C to 1 Rh; O to 2 Rh"}, "top": {"eV_against_the_top_on_the_structures_mesh": 0.0, "parting_C1–O4_Å": 2.13, "bonded": "C to 1 Rh; O to 2 Rh"}, "after": {"eV_against_the_top_on_the_structures_mesh": -1.14, "parting_C1–O4_Å": 2.75, "bonded": "C to 3 Rh; H to 1 Rh; O to 3 Rh"}}, "at_the_top": {"bonds_to_the_slab_Å": {"C1–Rh(s)": [1.9], "O4–Rh(s)": [2.01, 2.01]}, "own_bonds_Å": {"C1–H2": 1.1, "C1–H3": 1.1}, "bader_charge_e": -0.76, "bader_charges_e": {"C1": -0.07, "H2": 0.04, "H3": 0.04, "O4": -0.77}, "work_function_eV": {"the_layer_alone": 4.13, "with_it": 4.17}, "wavenumbers_cm-1": "376i 142 177 322 470 531 602 660 892 1310 2943 3038", "to_the_nearest_spectators_Å": ["O4–H(l) 2.29", "O4–H(l) 2.60", "H2–H(l) 2.84"], "structure_Å": "C1 0.00 0.00 1.77; H2 -0.36 0.86 2.35; H3 0.53 -0.76 2.36; O4 1.80 1.02 1.27; Rh(s) -0.55 -0.34 -0.02; Rh(s) 2.15 -0.35 -0.17; Rh(s) 0.81 2.00 -0.18; H(l) 3.89 0.96 2.20; H(l) 1.81 3.33 2.46; H(l) -0.27 3.69 2.43"}}, "doubts": ["The barrier to getting through the layer from the gas has no estimate here, and may be what limits this step."], "run_times": ["a search for a fragment's layers with the learned potential PET-MAD (136 atoms): 3,012 s on 16 vCPUs (AMD EPYC).", "anneals by molecular dynamics, and relaxations with a learned potential, and not DFT (88 atoms): 107 s on one shared H100.", "relaxations with a learned potential, and not DFT (88 atoms): 1 s on one shared H100.", "rev-vdW-DF2 relaxation of a slab in our DFT code, 5 runs (88 atoms): 69 to 105 s each on 16 vCPUs (AMD EPYC).", "rev-vdW-DF2 single point on a slab in our DFT code, with a search for lower electronic states, 4 runs (88 to 92 atoms): 24 to 603 s each on 16 vCPUs (AMD EPYC, Intel Xeon).", "a search for a fragment's poses with the learned potential PET-MAD (68 atoms): 93 s on 16 vCPUs (AMD EPYC).", "a search for a step's saddles with the learned potential PET-MAD, 2 runs (68 to 92 atoms): 927 to 934 s each on 16 vCPUs (AMD EPYC, Intel Xeon).", "a search for a fragment's poses among spectators with the learned potential PET-MAD (92 atoms): 393 s on 16 vCPUs (AMD EPYC).", "rev-vdW-DF2 search for a saddle and its ends in our DFT code, with the learned potential PET-MAD choosing the steps (92 atoms): 820 s on 16 vCPUs (AMD EPYC).", "r²SCAN+rVV10 single point on a slab in our DFT code, with a search for lower electronic states, 2 runs (88 to 92 atoms): 127 to 143 s each on 16 vCPUs (AMD EPYC).", "optB88-vdW single point on a slab in our DFT code, with a search for lower electronic states, 2 runs (88 to 92 atoms): 74 to 76 s each on 16 vCPUs (AMD EPYC, Intel Xeon).", "RPBE single point on a slab in our DFT code, with a search for lower electronic states, 2 runs (88 to 92 atoms): 39 to 41 s each on 16 vCPUs (AMD EPYC).", "rev-vdW-DF2 force constants of an adsorbate by finite differences in our DFT code (92 atoms): 1,746 s on 16 vCPUs (Intel Xeon)."]}